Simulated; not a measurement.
{"formula": "CaSnSb", "space_group": "Cmcm", "property": "relaxed structure and formation energy", "method": {"name": "r²SCAN+rVV10", "program": "dft"}, "notes": ["A learned potential took the relaxation's first steps, and DFT finished it. No distortion of lower symmetry was looked for, except any that an order of spins or orbitals brings, so the crystal may be unstable against one.", "The values with spin–orbit coupling rest on a further run, with no atom moved. All the others leave it out.", "The hull is built from a list of measured and predicted phases of these elements, in the same method. Most of those were relaxed by a learned potential and then loosely by DFT, which in a few left the potential's cell as it was.", "The states at the Fermi level are averaged over about 0.1 eV.", "The formation energy is relative to fcc Ca, grey Sn and rhombohedral Sb.", "Our list of phases has no other structure of this formula, so none was compared."], "values": {"formation_energy_eV_per_atom": -0.618, "energy_above_hull_meV_per_atom": 109, "cohesive_energy_eV_per_atom": 3.44, "band_gap_eV": 0.0, "states_at_fermi_level_per_eV_per_atom": 0.43, "unenhanced_sommerfeld_coefficient_mJ_per_K2_per_mol_of_atoms": 1.01, "density_g_per_cm3": 5.66, "volume_Å3_per_atom": 27.42, "magnetic_order": "none", "formation_energy_with_spin_orbit_eV_per_atom": -0.619, "band_gap_with_spin_orbit_eV": 0.0, "states_at_fermi_level_with_spin_orbit_per_eV_per_atom": 0.43, "dimensions_of_bonding": 3, "is_polar": false, "nearest_neighbours_Å": {"Sb–Sb": 3.1, "Sn–Sn": 3.14, "Ca–Sb": 3.16}, "neighbours": {"Ca": "6 Sb (4 at 3.16 and 2 at 3.57 Å), 4 Sn (2 at 3.33 and 2 at 3.52 Å) and 2 Ca at 3.88 Å", "Sn": "4 Sn at 3.14 Å, 4 Ca (2 at 3.33 and 2 at 3.52 Å) and 2 Sb at 3.62 Å", "Sb": "2 Sb at 3.10 Å, 6 Ca (4 at 3.16 and 2 at 3.57 Å) and 2 Sn at 3.62 Å"}, "lowest_mixture_of_other_formulas": [{"formula": "CaSb", "space_group": "P-62m", "share_of_atoms": 0.667, "formation_energy_eV_per_atom": -1.09, "structure_is_by_analogy": true}, {"formula": "Sn", "share_of_atoms": 0.333}], "energy_above_that_mixture_meV_per_atom": 109}, "structure": {"cell": {"a": 4.557, "b": 16.927, "c": 4.267}, "sites": [["Ca", "4c", 0, 0.0956, 0.25], ["Sn", "4c", 0, 0.739, 0.25], ["Sb", "4c", 0, 0.4336, 0.25]], "relaxed_in": "r²SCAN+rVV10", "before_relaxation": {"source": "a calculated one from the Alexandria database", "space_group": "Cmcm", "cell": {"a": 4.622, "b": 16.77, "c": 4.344}, "sites": [["Ca", "4c", 0, 0.093, 0.25], ["Sn", "4c", 0, 0.7387, 0.25], ["Sb", "4c", 0, 0.4301, 0.25]]}}, "notes_on_the_results": {"notes": ["No lower state came from starting with parallel or opposed spins."], "on_the_method": {"known_error": "On compounds with a large volume per atom in our tests, it missed measured formation enthalpies by 0.06 eV per atom and volumes by 1.7% on average. Its competing phases and elements may have used any of our builds. Put on one zero, their energies agreed within 0.13 meV per atom in nine of ten, but about one magnetic run in fifty ended in another state."}}, "run_times": {"relaxation_and_ground_state": ["The learned potential PET-MAD, first guess at the structure, which DFT may not use (6 atoms): 11 s on 4 vCPUs (Intel Xeon).", "r²SCAN+rVV10 single point, 9 runs (6 atoms): from 11 s (224 k-points, light settings) to 27 s (224 k-points, spin-polarised, light settings) on 4 vCPUs (Intel Xeon), summing to 2.5 min.", "r²SCAN+rVV10 single point, 4 runs (12 atoms, spin-polarised, light settings): from 11 s (112 k-points) to 23 s (144 k-points) on 16 vCPUs (Intel Xeon), summing to 61 s.", "r²SCAN+rVV10 relaxation (6 atoms, 280 k-points, 7 steps): 18 s on 16 vCPUs (Intel Xeon).", "r²SCAN+rVV10 single point with band energies (6 atoms, 270 k-points, bands at 238 k-points): 8 s on 16 vCPUs (Intel Xeon).", "r²SCAN+rVV10 single point with density of states (6 atoms, 140 k-points, 1,120-point k-mesh for the density of states): 12 s on 16 vCPUs (Intel Xeon).", "r²SCAN+rVV10+SOC single point with density of states (6 atoms, 140 k-points, 1,120-point k-mesh for the density of states): 24 s on 16 vCPUs (Intel Xeon).", "Together these used 44 vCPU-minutes."]}}